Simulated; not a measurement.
{"formula": "La2MgPd4Al3", "space_group": "P-4m2", "property": "surface energy and work function", "of": {"face": "(0 0 1)", "terminations": ["La, with Al at 1.30 Å beneath it as cut", "Pd, with MgAl at 1.44 Å beneath it as cut"]}, "method": {"name": "r²SCAN on a slab", "program": "dft", "known_error": "In our r²SCAN tests, work functions were 0.2 eV too low on average and up to 0.7 (37 faces of 16 crystals), and five elements' mean surface energies within 21% of measurement; compounds' are untested."}, "notes": ["The surface stress is rough: in our test on one face of a metal, it went from 0.8 to 1.9 N/m with the mesh and the thickness.", "The cut breaks 20.6 La–Pd (3.36 Å), 10.3 La–Al (3.47 Å), 10.3 La–Mg (3.47 Å) and 5.1 Pd–Al (2.54 Å) bonds per nm², for the two new faces together.", "The slab's two sides differ, so its energy and stress are their means, and any pair of numbers is in the order of the terminations.", "The slab is bare and stoichiometric. A learned potential (PET-OMat) chose its cut and starting positions, from which r²SCAN relaxed it, with its middle held. A reconstruction may have been missed, and no other thickness was tried."], "structure": {"cell": {"a": 4.411, "c": 10.371}, "sites": [["La", "2g", 0, 0.5, 0.258], ["Mg", "1a", 0, 0, 0], ["Pd", "1c", 0.5, 0.5, 0.5], ["Pd", "1d", 0, 0, 0.5], ["Pd", "2g", 0, 0.5, 0.8616], ["Al", "1b", 0.5, 0.5, 0], ["Al", "2g", 0, 0.5, 0.6169]], "relaxed_in": "r²SCAN", "starting_structure": "a calculated one from the Alexandria database", "slab": {"atoms": 10, "thickness_A": 10.4, "surface_cell": {"a": 4.41, "b": 4.41, "gamma": 90.0}}}, "values": {"mean_surface_energy_J_per_m2": 1.3, "work_function_eV": [2.22, 3.99], "mean_tensile_surface_stress_averaged_over_directions_N_per_m": 0.5, "outer_atoms_move_out_from_slab_middle_A": [{"La": -0.22}, {"Pd": -0.19}]}, "ground_state": {"method": "r²SCAN", "program": "dft", "energy_above_hull_meV_per_atom": 22, "magnetic_order": "none"}, "notes_on_the_results": {"notes": ["Another cut of this face gives 1.21 J/m², as the mean of its two sides."]}, "run_times": {"this_property": ["The learned potential PET-OMat, first guess at the structure, which DFT may not use (10 atoms): 7 s on 4 vCPUs (AMD EPYC).", "The learned potential PET-OMat, screening and relaxations of candidate slabs, 3 runs (at most 112 atoms): from 33 s (1 face) to 4.7 min (13 faces) on 16 vCPUs (AMD EPYC), summing to 6.0 min.", "r²SCAN relaxation in a fixed cell, 4 runs (cell with vacuum): from 19 s (10 atoms, 81 k-points, 5 steps) to 64 s (30 atoms, 36 k-points, 7 steps) on 16 vCPUs (AMD EPYC), summing to 2.7 min.", "r²SCAN single point, 7 runs: from 11 s (10 atoms, 1,183 k-points) to 56 s (40 atoms, 45 k-points, cell with vacuum) on 16 vCPUs, summing to 4.4 min.", "r²SCAN single point (10 atoms, 169 k-points, cell with vacuum): 70 s on 4 vCPUs (Intel Xeon).", "Together these used 3.6 vCPU-hours.", "These runs were for 4 cuts of its faces together."]}}